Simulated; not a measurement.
{"formula": "Cs2AuNbS4", "space_group": "Fddd", "property": "refractive index and optical absorption", "method": {"name": "r²SCAN+rVV10 by independent particles, moved to HSE06's gap, without excitons, local fields, phonons or spin–orbit coupling", "program": "dft", "known_error": "In our tests on 54 crystals with direct gaps over 1.2 eV, it missed the refractive index measured below the gap by 3% on average, while Abbe numbers were about a quarter too high, and absorption near the edge was often only half the measured."}, "notes": ["If p, d or f levels of Au form a band edge, spin–orbit coupling mixes them, which can brighten a weak or forbidden transition, though not one that parity forbids, and can shrink the spread between polarisations.", "The onsets share the error of HSE06's gap. In our tests on 150 semiconductors to which it gave 1 to 4 eV, HSE06 missed the measured gap by 0.3 eV on average, and was up to about 1 eV too narrow in ionic ones.", "Coordinates of k are in the reciprocal axes of the conventional cell.", "The remaining notes are on the crystal's structure and ground state.", "The gap in r²SCAN+rVV10 is typically 20 to 30% too narrow, by our tests."], "structure": {"origin_choice": 2, "cell": {"a": 5.813, "b": 14.059, "c": 24.07}, "sites": [["Cs", "16g", 0.125, 0.125, 0.3011], ["Au", "8a", 0.125, 0.125, 0.125], ["Nb", "8b", 0.125, 0.125, 0.625], ["S", "32h", 0.0974, 0.2771, 0.8201]], "relaxed_in": "r²SCAN+rVV10", "starting_structure": "a calculated one from the Alexandria database"}, "values": {"refractive_index_at_long_wavelengths": 2.26, "electronic_permittivity": 5.11, "refractive_index_at_589_nm": 2.44, "refractive_index_at_589_nm_by_polarisation": {"along a": 2.56, "along b": 2.4, "along c": 2.35}, "birefringence_at_long_wavelengths": 0.186, "birefringence_at_589_nm": 0.211, "abbe_number": null, "onset_of_direct_absorption_at_1_per_μm_eV": 2.72, "onset_above_band_gap_eV": 0.18, "onset_of_direct_absorption_at_10_per_μm_eV": 3.2, "direct_absorption_at_589_nm_per_μm": 0, "efficiency_of_an_ideal_solar_cell_0.5_μm_thick_by_direct_absorption_percent": 7.7}, "ground_state": {"method": "r²SCAN+rVV10", "program": "dft", "energy_above_hull_meV_per_atom": 14, "magnetic_order": "none"}, "notes_on_the_results": {"notes": ["Every transition is moved up by 0.61 eV, which makes the least direct gap 2.72 eV, as in HSE06. The band gap in HSE06 is 2.53 eV, and without phonons nothing is absorbed between the two.", "The transition across r²SCAN+rVV10's least direct gap, at a point near k = (0.52, 0, 0), is weak: its Kane energy 2|p|²/m is 0.49 eV, as a mean over polarisations (0.00 along a, 1.5 along b and 0.00 along c). The first transition at that point whose mean Kane energy is 1 eV or more lies 2.53 eV higher.", "Some polarisation reaches 1 per μm at 2.72 eV, and at 3.08 eV all of them do, a spread of 0.36 eV. By axis, it is first reached at 3.08 eV along a, 2.72 eV along b and 2.81 eV along c.", "Up to 10 eV, the mean ε₂, smoothed by 0.1 eV, has peaks of 5.3 at 3.8 eV, 6.3 at 5.9 eV and 4.6 at 8.9 eV.", "The mean index rises by 0.2084 from 656 to 486 nm, for an Abbe number of 6.9, which doesn't count, since the crystal absorbs at or near those wavelengths.", "Sunlight (AM1.5G) offers 5.8 mA/cm² above the band gap of 2.53 eV, of which a film 500 nm thick on a mirror, with no reflection at its front, absorbs 3.8 by direct transitions. With only the radiative loss of a perfect absorber with that gap, a film's efficiency would be 7.7%."]}, "run_times": {"this_property": ["HSE06 single point with band energies (16 atoms, 24 k-points, bands at 2 k-points): 33 s on 16 vCPUs (Intel Xeon).", "r²SCAN+rVV10 single point with independent-particle optics (16 atoms, 40 k-points, 170 bands, k·p interpolation between the k-points): 1.8 min on 4 vCPUs (Intel Xeon).", "r²SCAN+rVV10 single point with independent-particle optics (16 atoms, 40 k-points, 1 k-point for the optics, 41 empty bands): 72 s on 4 vCPUs (Intel Xeon).", "Together these used 21 vCPU-minutes."]}}